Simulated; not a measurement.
{"formula": "Ca2Ti6O11N2", "space_group": "Cm", "property": "spin–orbit splittings at the band edges", "method": {"name": "r²SCAN with spin–orbit coupling", "program": "dft", "known_error": "In our tests on 11 semiconductors with no atom heavier than tellurium, r²SCAN's split-off energies were typically 5% under the measured ones (in Carrier and Wei, arXiv:cond-mat/0403409), while its gaps are usually too narrow, and its spin splittings have had only one test against measurement (Sakano et al., arXiv:1205.3005)."}, "notes": ["The bands, and so the gap, were made self-consistent with spin–orbit coupling, with no atom moved.", "Coordinates of k are in the reciprocal axes of the conventional cell.", "The remaining notes are on the crystal's structure and ground state.", "The gap in r²SCAN is typically 20 to 30% too narrow, by our tests."], "caution": "The crystal's structure or ground state is in some doubt; see the notes after the results.", "structure": {"cell": {"a": 14.825, "b": 3.735, "c": 9.498, "beta": 101.16}, "sites": [["Ca", "2a", 0, 0, 0], ["Ca", "2a", 0.0825, 0, 0.5376], ["Ti", "2a", 0.3088, 0, 0.0493], ["Ti", "2a", 0.3665, 0, 0.3762], ["Ti", "2a", 0.4213, 0, 0.6986], ["Ti", "2a", 0.6588, 0, 0.8742], ["Ti", "2a", 0.6915, 0, 0.2405], ["Ti", "2a", 0.7686, 0, 0.555], ["O", "2a", 0.1735, 0, 0.9176], ["O", "2a", 0.2285, 0, 0.2306], ["O", "2a", 0.2845, 0, 0.5771], ["O", "2a", 0.3793, 0, 0.9221], ["O", "2a", 0.4074, 0, 0.2063], ["O", "2a", 0.5326, 0, 0.8315], ["O", "2a", 0.5893, 0, 0.1073], ["O", "2a", 0.6499, 0, 0.4153], ["O", "2a", 0.6758, 0, 0.6935], ["O", "2a", 0.7703, 0, 0.0481], ["O", "2a", 0.8881, 0, 0.706], ["N", "2a", 0.4688, 0, 0.5328], ["N", "2a", 0.8249, 0, 0.3929]], "relaxed_in": "r²SCAN", "starting_structure": "a calculated one from the Materials Project"}, "values": {"r²SCAN_gap_without_the_coupling_eV": 2.41, "r²SCAN_gap_with_the_coupling_eV": 2.41, "valence_top_at": "near k = (0.08, 0.33, −0.04)", "conduction_bottom_at": "Γ", "valence_spin_splitting_meV": 3, "conduction_spin_splitting_meV": 0, "conduction_spin_splitting_coefficient_α_eV_Å": "under 0.05"}, "ground_state": {"method": "r²SCAN", "program": "dft", "energy_above_hull_meV_per_atom": 88, "magnetic_order": "none"}, "notes_on_the_results": {"notes": ["Without the coupling, neither edge is a threefold level that lies clear of the other bands, so no split-off energy is given.", "Spins at the valence edge: the band's two branches lie 2.8 meV apart. The edge is a valley away from the k-points at which time reversal makes them meet, so it has no linear coefficient.", "Spins at the conduction edge: the band's two branches lie within 1 meV of each other. Near Γ they have no splitting that is linear in k, or one with a coefficient under 0.05 eV Å. The fit gives about 0.007, which is too small to be resolved here.", "The remaining notes are on the crystal's structure and ground state.", "The crystal's relaxation moved far from the starting structure.", "Another structure of this formula, one from the Materials Project in space group Cm too but with its atoms arranged differently, lies 19 meV per atom below the crystal."]}, "run_times": {"this_property": ["r²SCAN+SOC single point with band energies (21 atoms, 36 k-points, with a search for the band edges over many further k-points): 97 s on 16 vCPUs (Intel Xeon)."]}}